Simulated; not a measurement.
{"film": "amorphous In–Zn oxide (In:Zn = 2:1)", "defect": "one added H", "method": "Plane-wave PAW DFT in VASP 6.6.1, with the potentials In_d, Ga_d_GW, Zn, O and H, at 450 eV, in a periodic amorphous cell of about 72 metal atoms, made self-consistent at the one k-point (¼, ¼, ¼). Each run begins with a rough one in PBEsol, which in a charged cell gives a BRMIX warning, as it starts from neutral atoms. Every run is a single point at a structure that r²SCAN relaxed in our DFT code, in a cell that a learned potential had quenched. A defect's structure is a minimum from a search about one site. It needn't be the lowest there, nor its charge the stable one. The cell has one defect for about 100 O, and a uniform background cancels any charge. Its O are matched to the perfect film's by the least movement, which also names any vacant site, and a distance from the defect is from the nearest of that site and its H. r²SCAN and LAK are meta-GGAs, and HSE06 is a screened hybrid. A shift is a core electron's binding energy, as XPS sees it, less its element's mean in the perfect cell. An initial-state shift has no hole, and is that of the depth of r²SCAN's 1s level, for the metals too. A shift with the hole comes from the cost in total energy of taking an electron from one atom's O 1s, In 3d, Ga 2p or Zn 2p shell and out of the cell, while the valence electrons relax, without spin, and the atoms and the other core electrons are held. That cost less the 1s level's depth is set against its mean over eight O, or two atoms of that metal, drawn at random from the perfect cell, and the difference is added to the initial-state shift. A defect's cell is aligned with the perfect one on the levels of the half of the atoms that lie furthest from the defect. The atoms described are any hydroxyl's O, the nearest metal to any H on metal and, where electrons are trapped, the nearby metal or pair of metals whose spheres gain most s electrons in r²SCAN. Beside an H, those must also match the metals that hold the electrons in our DFT code. If that leaves no O or no metal, the most changed one is added, which is that within 4 Å whose 1s level the defect moves most, up or down. In, Ga and Zn count as bonded to O within 2.65, 2.35 and 2.5 Å, and to H within 2.45, 2.2 and 2.25, and H to O within 1.3.", "film's_making": "The film is modelled by 8 cubic, periodic and stoichiometric cells of 168 atoms, with no surface and no hydrogen of their own. A learned potential cooled each from a melt, at 30 K/ps from 1,900 to 700 K, at no pressure. Most compositions were cooled more slowly, but those like this one then tend to crystallise. r²SCAN relaxed the cells to zero pressure, though a cube keeps a shear stress of about 1 GPa, and aged them: it put a vacancy (neutral, and +2) or a proton at each O, or a hydride beside each metal atom, relaxed, undid that and relaxed again, and kept any form that was over 0.04 eV lower with no O–O or metal–metal bond. A wider search can still find lower ones. A sputtered or ALD film isn't made so, and its structure may differ.", "known_errors": "An initial-state shift can have the wrong sign beside a defect: in our first 450 or so defects, r²SCAN's hole added 0.4 to 1.0 eV at a hydroxyl, and took 0.3 to 1.0 eV from a metal with trapped electrons, 0.2 ± 0.1 from a hydride's metal and 0.1 ± 0.2 from an O beside a vacancy. Beside a charged defect that was alone, with no free carriers, the shifts would be roughly 0.2 eV higher for each positive charge and lower for each negative one, which can be 100% of them, and that isn't added. The few drawn atoms leave the zero of the shifts with a hole unsure by about 0.04 eV, or 8% of a shift of 0.5 eV. In five defects' cells, a cutoff of 600 eV or four k-points moved r²SCAN's shifts by at most 0.01 eV, or 2% of their mean size. Between gases, such shifts were within about 5% of those of PySCF with all electrons, though each metal had only two or three gases. No larger cell was tried, and no second code has repeated a film.", "lab_check": "Against hydroxyls' measured O 1s shifts in eight crystalline hydroxides and oxyhydroxides, r²SCAN's were 14% (0.16 eV) off on average, mostly too small, which passes our bar of 25%. LAK's and HSE06's were 12% off. In amorphous InGaZnO₄, ZnGa₂O₄ and ZnAl₂O₄, seven separations of O 1s from a metal's line, less the same in that metal's own oxide, were 92% (0.23 eV) off in r²SCAN, which misses that bar, though the sources themselves scatter by 0.1 to 0.3 eV. The shifts of metal–metal bonds in GaSe and InSe had the right sign and were 33% too small, but are too few for a test. No shift at a vacancy or a hydride was checked.", "series": "XPS shifts: added H atoms in amorphous In–Zn oxide (In:Zn = 2:1)", "cell": {"name": "cell 3, site 109", "atoms_with_no_defect": "In48 Zn24 O96", "side_Å": 13.03, "film's_density_g/cm³": 6.48}, "charge": "−1", "hydrogen_is": "a hydroxyl", "atoms_within_4_Å_of_the_defect_or_described_below,_by_their_numbers_in_this_cell,_xyz_in_Å": "H 168: 0.00 0.00 0.00; O 132: -0.36 -0.76 0.51; O 160: 0.75 1.59 -0.26; Zn 65: -1.22 1.89 -0.75; In 38: 1.59 -1.15 1.72; In 24: -1.44 0.26 2.27; Zn 70: -0.42 -0.33 -2.71; O 84: 1.46 -0.76 -2.25; O 109: 0.58 0.54 2.70; In 2: 2.57 0.82 -1.00; In 43: -2.06 -2.09 -0.17; O 102: -2.05 1.91 1.00; O 148: -1.69 1.13 -2.45; O 141: 2.99 0.42 1.16; In 25: 1.73 2.15 1.70; O 162: 2.27 -2.44 0.20; O 164: -1.87 -1.66 -2.33; O 153: -3.46 -0.48 -0.17; O 163: -2.29 -1.70 2.12; O 146: -0.92 -3.73 0.39; O 79: 0.69 -2.96 2.57; In 8: -3.02 1.38 4.33", "about_this_form": ["In r²SCAN this form's highest filled level lies over the conduction edge or within 0.3 eV of it, so in a larger cell the band may take its electrons.", "Its H is bonded as at charge +1, and metals nearby trap the two further electrons. Except in Ga-rich films with no In, such forms nearly always lie over their site's form at +1 in HSE06, even with the Fermi level at the conduction edge.", "The film doesn't go back once this defect is undone, so its changes include a lasting rearrangement."], "atoms": [{"line": "O 1s of atom 132", "is": "a hydroxyl's O", "neighbours_(and_how_many_O_each_metal_has)": "In at 2.27 Å (6 O), In at 2.31 Å (4 O), In at 2.32 Å (6 O); H at 0.983 Å", "from_the_defect_Å": 0.98, "in_the_perfect_film": "In at 2.13 Å (5 O), In at 2.16 Å (6 O), In at 2.18 Å (6 O)", "moved_from_there_Å": 0.27, "initial-state_shift_in_r²SCAN_eV": 0.63, "of_which_the_change_from_the_perfect_film_eV": 1.46, "shift_with_the_hole_eV": {"r²SCAN": 1.26, "LAK": 1.43, "HSE06": 1.24}}, {"line": "In 3d of atom 24", "is": "a metal with a share of the trapped electrons", "neighbours": "O at 2.09, 2.14, 2.17 and 2.31 Å; nearest metal In at 2.83 Å", "from_the_defect_Å": 2.7, "in_the_perfect_film": "O at 2.09, 2.10, 2.11, 2.13 and 2.24 Å; nearest metal In at 3.12 Å", "moved_from_there_Å": 0.56, "s_electrons_gained_in_r²SCAN": 0.11, "initial-state_shift_in_r²SCAN_eV": 0.33, "of_which_the_change_from_the_perfect_film_eV": 0.57, "shift_with_the_hole_eV": {"r²SCAN": -0.36, "LAK": -0.39, "HSE06": -0.42}}, {"line": "In 3d of atom 8", "is": "a metal with a share of the trapped electrons", "neighbours": "O at 2.17, 2.22, 2.22, 2.25 and 2.64 Å; nearest metal In at 2.83 Å", "from_the_defect_Å": 5.46, "in_the_perfect_film": "O at 2.08, 2.10, 2.13, 2.25 and 2.28 Å; nearest metal In at 3.09 Å", "moved_from_there_Å": 0.46, "s_electrons_gained_in_r²SCAN": 0.09, "initial-state_shift_in_r²SCAN_eV": 0.24, "of_which_the_change_from_the_perfect_film_eV": -0.12, "shift_with_the_hole_eV": {"r²SCAN": -0.45, "LAK": -0.48, "HSE06": -0.54}}], "other_atoms_within_4_Å": {"columns": "the atom (and its neighbours), its distance from the defect in Å, its initial-state shift in r²SCAN, and the change in that from the perfect film, in eV", "rows": ["O 160 (In3Zn) 1.78 -0.03 0.20", "Zn 65 (4 O) 2.37 -0.17 0.29", "In 38 (6 O) 2.61 0.06 0.22", "Zn 70 (4 O) 2.77 0.27 0.26", "O 84 (In2Zn2) 2.79 0.34 0.23", "O 109 (In4) 2.81 0.13 0.15", "In 2 (6 O) 2.88 -0.12 0.15", "In 43 (6 O) 2.94 0.04 0.34", "O 102 (In2Zn2) 2.98 0.38 0.24", "O 148 (InZn2) 3.18 -0.17 0.08", "O 141 (In4) 3.23 0.34 0.23", "In 25 (6 O, was 5 O) 3.24 0.18 0.21", "O 162 (In2Zn, was In3Zn) 3.34 0.09 0.18", "O 164 (In2Zn2) 3.42 0.31 0.20", "O 153 (In4) 3.49 -0.18 0.19", "O 163 (In4) 3.55 0.19 0.58", "O 146 (In4) 3.86 -0.33 0.20", "O 79 (In4) 3.98 0.45 0.14"]}, "initial-state_shifts_in_r²SCAN_of_the_cell's_95_O_other_than_a_hydroxyl's": {"mean_change_from_the_perfect_film_of_the_12_within_4_Å_eV": 0.22, "greatest_eV": {"here": 0.69, "at_the_same_sites_in_the_perfect_film": 0.76}, "number_over_+0.8_eV": {"here": 0, "at_the_same_sites_in_the_perfect_film": 0}}, "rough_addition_to_the_shifts_beside_the_defect_if_it_were_alone,_with_no_background_or_free_carriers,_as_a_point_charge_in_the_film's_calculated_static_permittivity_eV": -0.19, "mean_seconds_for_one_hole_on_16_vCPUs,_with_the_last_two_starting_from_r²SCAN's_orbitals": {"the start in PBEsol": 246, "r²SCAN": 465, "LAK": 555, "HSE06": 2442}, "run_times": ["r²SCAN ground state, with core levels and field gradients, in VASP, 2 runs (168 to 169 atoms): 769 to 779 s each on 16 vCPUs (AMD EPYC, Intel Xeon).", "single points with a core hole in r²SCAN, then LAK, then HSE06, in VASP, 3 runs (169 atoms): 3,293 to 4,138 s each on 16 vCPUs (AMD EPYC, Intel Xeon).", "LAK ground state, with core levels and field gradients, in VASP (169 atoms): 806 s on 16 vCPUs (AMD EPYC).", "HSE06 ground state, with core levels and field gradients, in VASP (169 atoms): 2,420 s on 16 vCPUs (AMD EPYC)."]}